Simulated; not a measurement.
{"formula": "KAsSe2", "space_group": "Cc", "property": "relaxed structure and ground state", "method": {"name": "vdW-DF2", "program": "VASP 6.6.1", "in_general": "The crystal is relaxed with density functional theory in VASP, a plane-wave PAW code, using vdW-DF2, a nonlocal van der Waals functional, with spin. DFT starts from a learned potential's guess (PET-MAD or PET-OMat) where that lies near the starting structure, and from the starting structure too where the guess goes far. A few collinear magnetic orders are tried wherever a moment survives, and the relaxation keeps the starting symmetry unless such an order lowers it. All this is at 0 K, for perfectly ordered crystals, without zero-point energy, spin–orbit coupling or a Hubbard U. VASP gives the energies, forces and stresses, and our own optimiser moves the atoms and the cell, with the stress corrected for the finite cutoff.", "caveats": ["It is sometimes given in P1, a subgroup of this structure's Cc."]}, "values": {"volume_Å3_per_atom": 34.07, "density_g_per_cm3": 3.31, "formation_energy_eV_per_atom": -0.675, "band_gap_eV": 1.23, "least_direct_gap_eV": 1.31, "magnetic_order": "none"}, "structure": {"cell": {"a": 8.08, "b": 10.706, "c": 13.416, "beta": 110.04}, "sites": [["K", "4a", 0, 0.0207, 0], ["K", "4a", 0.07, 0.2754, 0.7584], ["As", "4a", 0.0083, 0.4323, 0.4487], ["As", "4a", 0.0678, 0.343, 0.1845], ["Se", "4a", 0.3106, 0.4861, 0.2166], ["Se", "4a", 0.3423, 0.2219, 0.0013], ["Se", "4a", 0.3432, 0.0405, 0.7479], ["Se", "4a", 0.3761, 0.1371, 0.487]], "relaxed_in": "vdW-DF2", "starting_structure": "a calculated one from the Materials Project", "before_relaxation": {"space_group": "Cc", "cell": {"a": 7.836, "b": 10.796, "c": 12.763, "beta": 107.81}, "sites": [["K", "4a", 0, 0.014, 0], ["K", "4a", 0.0596, 0.2744, 0.7615], ["As", "4a", 0.0119, 0.4261, 0.4442], ["As", "4a", 0.0746, 0.3511, 0.1783], ["Se", "4a", 0.3071, 0.4932, 0.2112], ["Se", "4a", 0.3431, 0.2189, 0.0012], ["Se", "4a", 0.3488, 0.0459, 0.7471], ["Se", "4a", 0.3921, 0.1241, 0.4842]]}}, "measured": ["Measured at an unlisted temperature: a = 7.750 Å, b = 10.576 Å, c = 12.627 Å and β = 107.87° (Sheldrick and Häusler, Zeitschrift für anorganische und allgemeine Chemie 561, 139, 1988; COD 1540955). The relaxed volume is 10.7% larger. In the measured cell, the relaxed fractional coordinates put every atom within 0.12 Å of its measured place."], "notes_on_the_results": {"notes": ["Relaxed KAsSe₂: space group Cc, 16 atoms in the primitive cell, 34.07 Å³ per atom, 3.31 g/cm³", "Neighbours: K1 has 7 Se at 3.45 to 3.79 Å and 1 As at 3.83 Å [1 more As at 4.17 Å]. K2 has 7 Se (6 at 3.30 to 3.43 and 1 at 4.00 Å) and 1 As at 4.04 Å [3 more As at 4.18 to 4.22 Å]. As1 and As2 have 3 Se at 2.38 to 2.58 Å and 1 K at 3.83 to 4.04 Å. Se1 and Se2 have 1 As at 2.38 to 2.41 Å and 4 K at 3.30 to 3.74 Å. Se3 and Se4 have 2 As at 2.57 to 2.58 Å (97 to 98° apart) and 3 K at 3.36 to 4.00 Å.", "Formation energy: −0.675 eV per atom, from bcc K (space group Im-3m), grey As (space group R-3m) and trigonal Se (space group P3_121).", "Magnetism: no moments survive from a start with parallel spins.", "Band gap (vdW-DF2): 1.23 eV, indirect, from a point near k = (0, 0.22, 0) to the zone-boundary point k = (0, 1, 0). The least direct gap is 1.31 eV, at the zone-boundary point k = (0, 1, 0). Here k is in the reciprocal axes of the conventional cell."]}, "run_times": {"this_calculation": ["The learned potential PET-MAD, first guess at the structure, which DFT may not use (16 atoms): 12 s on 4 vCPUs (Intel Xeon).", "VASP, vdW-DF2 single point, 2 runs (16 atoms): 77 s (12 k-points, spin-polarised, light settings) and 2.0 min (45 k-points) on 32 vCPUs (AMD EPYC).", "The learned potential PET-OMat, finite-difference Hessian to precondition DFT's relaxation (16 atoms): 10 s on 4 vCPUs (AMD EPYC).", "VASP, vdW-DF2 relaxation (16 atoms, 12 k-points, 8 steps): 7.2 min on 32 vCPUs (AMD EPYC).", "VASP, vdW-DF2 single point with band energies (16 atoms, 18 k-points, bands at 99 k-points): 5.5 min on 32 vCPUs (AMD EPYC).", "Together these used 8.5 vCPU-hours."]}}